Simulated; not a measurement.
{"conductor": "W (bcc)", "boundary": "Σ7 (321)[-111] symmetric tilt boundary", "disorientation_deg": 38.2, "series": ["The resistance of grain boundaries in W (bcc): symmetric tilt about [-111]", "The resistance of grain boundaries in W (bcc): symmetric tilt about [11-2]", "The resistance of the Σ7 (321)[-111] symmetric tilt boundary in cubic conductors"], "method": "Landauer transmission at zero bias between two semi-infinite perfect crystals, from plane-wave PAW DFT in our DFT code, in r²SCAN, PBEsol, LAK (the meta-GGA of Lebeda, Aschebrock and Kümmel) and PBEsol+SOC (with spin–orbit coupling), all on one structure. The junction's potential comes from a slab of 59 atoms, with about 15 Å or more of each crystal, k-points that span 38 Å or more, a Gaussian smearing of 0.1 eV and no search for lower electronic states. The program then solved that slab again with Fermi–Dirac occupations at 300 K, on k-points that it chose for an error of 1% in the resistance (868 inequivalent ones in r²SCAN, where the table of runs counts the first run's). Each crystal's potential comes from a bulk run of its own. The plane waves fade out smoothly around 330 eV in r²SCAN, 330 eV in PBEsol, 570 eV in LAK and 330 eV in PBEsol+SOC. The conductance per area, G, is averaged over the electrons' energies at 300 K, with the atoms at rest, and is summed over 1,891 inequivalent k-points in r²SCAN, which the program refined. With G₁ and G₂ the perfect crystals' ballistic conductances, the specific resistance is 1/G − (1/G₁ + 1/G₂)/2, a formula that takes the arriving electrons' directions to be randomised. 1 fΩ m² is 10⁻¹⁵ Ω m².", "structure_found_by": "The clean boundary is flat, ordered and at 0 K. 3,081 trials on interatomic potentials, ranked by the learned potential PET-MAD, proposed its forms. r²SCAN relaxed the best in a periodic bicrystal, whose boundaries are about 13 Å apart, and this is the lowest that ended soundly, or the simplest that ties with it. It was then set between two perfect crystals at r²SCAN's lattice, which were held at the offset of that bicrystal's grains, and r²SCAN relaxed the 20 Å between them again, in a slab with about 7 Å or more of each.", "tests": "On 15 ordered grain boundaries in 11 conductors, 25 Å of each crystal in the slab changed the resistance by at most 0.5%. Relaxing a region about 10 Å thicker around each of those boundaries changed its resistance by at most 2%. As a second code, SIESTA with TBtrans repeated 200 of our smaller ordered boundaries in PBEsol, on the same structures and by the same formula. Of those, 95 had a guest, and 183 were drawn at random. It gave no result on 2 more. Our DFT code's whole resistance differed from SIESTA's by a median 1.3%, and by at most 20%.", "lab_check": "This method missed its lab check. As a share of what measured polycrystals show for each boundary crossed, which is itself uncertain by up to twofold, the median resistance of clean coincidence boundaries was about 90% in Al, 20% in Cu and 20% in Ni. Against less certain measurements it was about 50% in Au and 80% in Mo. Aluminium's coherent twin resisted 9 times as much as in its one measurement, in each of two programs. Earlier studies by this method missed too, as real boundaries in bulk metals resisted more than the calculated ones.", "results": {"r²SCAN": {"specific_resistance_fOhm_m2": 1.17, "conductance_per_fOhm_m2": 0.4214, "perfect_crystal's_ballistic_conductance_per_fOhm_m2": 0.831, "percent_of_channels_reflected": 49.3, "program's_estimate_of_the_k_sum's_error_in_the_conductance_percent": 0.6}, "PBEsol": {"specific_resistance_fOhm_m2": 1.09, "conductance_per_fOhm_m2": 0.4579, "perfect_crystal's_ballistic_conductance_per_fOhm_m2": 0.914, "percent_of_channels_reflected": 49.9, "program's_estimate_of_the_k_sum's_error_in_the_conductance_percent": 0.7}, "LAK": {"specific_resistance_fOhm_m2": 1.36, "conductance_per_fOhm_m2": 0.3647, "perfect_crystal's_ballistic_conductance_per_fOhm_m2": 0.725, "percent_of_channels_reflected": 49.7, "program's_estimate_of_the_k_sum's_error_in_the_conductance_percent": 0.6}, "PBEsol+SOC": {"specific_resistance_fOhm_m2": 1.28, "conductance_per_fOhm_m2": 0.3895, "perfect_crystal's_ballistic_conductance_per_fOhm_m2": 0.777, "percent_of_channels_reflected": 49.9, "program's_estimate_of_the_k_sum's_error_in_the_conductance_percent": 0.7}}, "range_across_methods_as_percent_of_their_mean": 22.2, "resistivity_that_one_such_boundary_across_a_line_every_10_nm_would_add_uOhm_cm": {"r²SCAN": 11.7, "PBEsol": 10.9, "LAK": 13.6, "PBEsol+SOC": 12.8}, "copper_calculated_likewise": {"boundary": "Σ5 (210)[001] symmetric tilt boundary", "specific_resistance_fOhm_m2": {"r²SCAN": 0.142, "PBEsol": 0.14, "LAK": 0.146}, "this_boundary's_over_that": {"r²SCAN": 8.2, "PBEsol": 7.8, "LAK": 9.3}}, "the_boundary": {"about": "In r²SCAN, for the clean boundary in the periodic bicrystal. A bond joins atoms within 3.83 Å. An atom is disturbed if its neighbours lie, as a root mean square, over a tenth of the shortest bond from their places in either grain.", "lattice_constants_A": [3.169, 3.169, 3.169], "energy_J_m2": 2.531, "excess_volume_A3_per_A2": 0.29, "repeat's_area_A2": 18.8, "the_boundary's_plane_is": "no mirror or glide plane", "disturbed_atoms_per_nm2": 31.9, "net_bonds_missing_per_nm2": 5.3, "shortest_distances_A": {"bicrystal": {"W–W": 2.55}, "bulk": {"W–W": 2.74}}}, "its_electrons": {"method": "r²SCAN", "percent_reflected_at_0.15_eV_below_the_Fermi_level_at_it_and_0.15_eV_above": [48, 49, 52], "least_and_most_Bader_charge_e": {"between_the_crystals": {"W": [-0.08, 0.04]}, "in_the_lower_crystal": {"W": 0.01}}}, "structure": {"repeat_in_the_plane_A": [[2.7444, 0.0, 0.0], [-0.9148, 6.8458, 0.0]], "lower_crystal": {"fills_the_heights_below_A": 3.39, "vectors_A": [[2.7444, 0.0, 0.0], [-0.9148, 6.8458, 0.0], [-0.9148, 2.4449, 0.8469]], "atoms_A": [["W", 1.333, 4.643, 6.355]]}, "atoms_between_A": [["W", 0.421, 4.151, 3.815], ["W", -0.499, 6.599, 4.656], ["W", 2.246, 2.196, 5.51], ["W", 1.329, 4.636, 6.343], ["W", 1.334, 0.247, 7.197], ["W", 0.425, 2.687, 8.076], ["W", -0.501, 5.114, 8.854], ["W", 2.263, 0.748, 9.734], ["W", 1.374, 3.144, 10.704], ["W", 0.378, 5.573, 11.261], ["W", 0.475, 1.13, 12.337], ["W", 1.384, 5.648, 13.602], ["W", -0.391, 3.123, 14.103], ["W", 0.499, 0.756, 15.151], ["W", 0.486, 5.111, 16.01], ["W", 1.418, 2.698, 16.774], ["W", 2.337, 0.254, 17.669], ["W", -0.412, 4.644, 18.509], ["W", 0.5, 2.205, 19.34], ["W", 0.495, 6.603, 20.201], ["W", 1.411, 4.153, 21.048], ["W", 2.324, 1.713, 21.895], ["W", -0.415, 6.113, 22.738]], "upper_crystal": {"fills_the_heights_above_A": 23.162, "vectors_A": [[-2.7444, 0.0, 0.0], [0.9148, -6.8458, 0.0], [0.9148, -2.4449, 0.8469]], "atoms_A": [["W", 0.496, 2.203, 19.351]]}}, "run_times": ["r²SCAN relaxation between two leads, in our DFT code (39 atoms): 52 s on 16 vCPUs (AMD EPYC).", "r²SCAN transmission in our DFT code (59 atoms): 11,080 s on 32 vCPUs (AMD EPYC).", "PBEsol transmission in our DFT code (59 atoms): 6,236 s on 32 vCPUs (AMD EPYC).", "LAK transmission in our DFT code (59 atoms): 404 s on one H200.", "PBEsol+SOC transmission in our DFT code (59 atoms): 2,383 s on one H200."]}